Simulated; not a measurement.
{"material": "I4/mmm MoSi₂(001) on Im-3m K(110)", "family": "joints between two conductors", "design": {"substrate": "K", "film": "MoSi2", "fit": 1}, "method": "One abrupt interface between two stoichiometric slabs in vacuum, at 0 K, with the film strained to the substrate. Indices are on the axes of each space group's standard setting. Each crystal was relaxed beforehand in r²SCAN+rVV10 in VASP. The learned potential PET-MAD ranked its faces and endings, and with D3 chose the arrangement, and but for magnetic metals and some other magnets set the film's thinning and inner displacements and each slab's far face, which DFT holds as they are. r²SCAN+rVV10 in our DFT code (PAW, 480 eV, dipole correction) relaxed up to 6 Å on each side of the interface, and the same atoms of each slab alone, for up to three pairs of endings. The values are those of the pair with the highest work of separation less the cost of its two cuts, which is the potential's less what the bare slabs gain in DFT.", "check_against_measurements": {"summary": "The works were compared with published values for 30 pairs. The 6 pairs of solid elements, whose values rest on estimated surface energies, were 0.27 J/m² off (root mean square), but the 24 of a metal on a carbide, nitride or boride, mostly measured as liquid drops and then raised by 28% (the median by which the solid metals' calculated surface energies exceed their liquids' measured surface tensions), were 1.3 J/m² too high on average, and their differences hardly beat predicting none (1.15 against 1.26 J/m²). The work functions of 41 faces, nearly all of elements, were 0.31 eV off, and 0.11 eV too low on average. Works between other compounds, and the distance, are unchecked. About a fifth of the library was added after this comparison: most of its magnets, ordered alloys and semimetals, every crystal of over 24 atoms, and those with Pr, Nd or a noble gas.", "properties": {"work of separation": {"bar": "missed, with an error in a change of 1.18 J/m², against a bar of 0.45 and 1.44 for predicting no change", "least_change_taken_as_resolved": "1.45 J/m²"}, "contact potential": {"bar": "missed, with an error in a change of 0.41 eV, against a bar of 0.30 and 0.82 for predicting no change", "least_change_taken_as_resolved": "0.45 eV"}}}, "warnings": ["Nothing tests how far the two crystals would react in time, or whether this interface could be grown. Other faces, endings or oxygen contents can give very different values."], "caution": "Some of these results are doubtful; see the notes after them.", "substrate": {"formula": "K", "space_group": "Im-3m", "lattice_lengths_A": [5.304, 5.304, 5.304], "face": "(110)", "cells_in_the_ending": 1, "outer_planes_before_relaxing": "K, K at 3.8 Å", "bare_work_function_eV": 2.44}, "film": {"formula": "MoSi2", "space_group": "I4/mmm", "lattice_lengths_A": [3.198, 3.198, 7.817], "face": "(001)", "cells_in_the_ending": 1, "outer_planes_before_relaxing": "Si, Mo at 1.3 Å, Si at 2.6 Å", "on_the_relaxed_bare_face": "each element's outermost atom lies at a depth of 0.0 Å for Si and 1.2 Å for Mo", "note": "The lattice lengths are the unstrained crystal's, and the bare levels the strained film's.", "bare_work_function_eV": 4.63}, "fit": "10 cells of MoSi₂(001) on 5 of K(110), with [110] along [1-13], in 99.5 Å² and 110 atoms; the film is strained by +0.3% and −3.0% in the plane and +0.9% along its normal", "values": {"work_of_separation_J_per_m2": 1.05, "shortest_distance_across_A": 3.17, "contact_potential_eV": 2.19}, "standard_errors": {}, "definitions": {"work_of_separation_J_per_m2": "The energy to part the interface into two relaxed slabs, with the film still strained.", "shortest_distance_across_A": "The shortest distance between an atom of the substrate and one of the film.", "contact_potential_eV": "The film's work function less the substrate's, on the bare faces that join."}, "search": ["the learned potential PET-MAD, with D3's dispersion, relaxed 32 placings, and has a work of separation of 0.85 J/m² for this one", "MoSi₂ ends, before relaxing and in one cell of its face, in Si, Mo at 1.3 Å, Si at 2.6 Å"], "other_endings": [], "bonding": "shortest distance across 3.17 Å (Si–K, the film's atom first); contacts within 1.17 times their covalent radii and 0.7 Å of both atoms' shortest: Si–K 18.1 per nm² at 3.17–3.61 Å, Mo–K 3.0 per nm² at 3.88–3.90 Å", "structure": {"cell_A": [[1.531, 8.661, 0.0], [-10.718, 4.331, 0.0], [0.0, 0.0, 38.4]], "symbols": "K K K K K K K K K K K K K K K K K K K K Si Mo Si Si Mo Si Si Mo Si Si Mo Si Si Mo Si Si Mo Si Si Mo Si Si Mo Si Si Mo Si Si Mo Si Si Mo Si Si Mo Si Si Mo Si Si Mo Si Si Mo Si Si Mo Si Si Mo Si Si Mo Si Si Mo Si Si Mo Si Si Mo Si Si Mo Si Si Mo Si Si Mo Si Si Mo Si Si Mo Si Si Mo Si Si Mo Si Si Mo Si Si Mo Si", "substrate_atoms": 20, "positions_from_the_learned_potential_A": [[-4.59, 6.49, 7.13], [-6.12, 4.33, 10.87], [-4.82, 6.66, 14.45], [-5.16, 4.68, 18.5], [-6.12, 10.83, 7.13], [-7.66, 8.66, 10.87], [-6.4, 11.02, 14.87], [-7.55, 7.79, 18.46], [-9.19, 6.49, 7.13], [0.0, 0.0, 10.87], [-9.45, 6.54, 14.54], [0.52, 8.38, 18.48], [0.0, 6.49, 7.13], [-1.53, 4.33, 10.87], [-0.28, 6.49, 14.46], [-0.9, 4.07, 18.5], [-3.06, 2.16, 7.13], [-3.06, 8.66, 10.87], [-3.28, 2.19, 14.65], [-3.97, 9.16, 18.48], [-1.1, 1.83, 31.27], [-0.72, 3.99, 30.0], [-1.1, 1.83, 28.75], [0.04, 8.32, 27.44], [-1.1, 1.83, 26.15], [-0.73, 3.99, 24.86], [-1.11, 1.83, 23.54], [-0.74, 4.0, 22.32], [-1.11, 1.84, 20.96], [-7.37, 5.29, 31.27], [-6.99, 7.46, 30.0], [-7.38, 5.29, 28.75], [-6.23, 11.79, 27.44], [-7.38, 5.29, 26.15], [-7.0, 7.46, 24.85], [-7.39, 5.3, 23.53], [-7.0, 7.46, 22.29], [-7.4, 5.29, 20.92], [-8.45, 12.22, 31.27], [-9.6, 5.72, 30.0], [-8.45, 12.22, 28.75], [-8.84, 10.05, 27.44], [-8.45, 12.22, 26.15], [-9.6, 5.72, 24.86], [-8.44, 12.21, 23.54], [-9.61, 5.72, 22.28], [-8.38, 12.2, 21.0], [-0.33, 6.16, 31.27], [0.05, 8.32, 30.0], [-0.33, 6.16, 28.75], [-0.72, 3.99, 27.44], [-0.34, 6.16, 26.15], [0.04, 8.32, 24.86], [-0.33, 6.15, 23.53], [0.07, 8.32, 22.31], [-0.34, 6.17, 20.94], [-5.54, 2.69, 31.27], [-5.16, 4.86, 30.0], [-5.54, 2.69, 28.75], [-4.4, 9.19, 27.44], [-5.54, 2.69, 26.15], [-5.17, 4.86, 24.86], [-5.53, 2.68, 23.54], [-5.17, 4.85, 22.3], [-5.56, 2.67, 20.97], [-6.61, 9.62, 31.27], [-6.23, 11.79, 30.0], [-6.61, 9.62, 28.75], [-7.0, 7.45, 27.44], [-6.62, 9.62, 26.15], [-6.23, 11.78, 24.86], [-6.61, 9.61, 23.53], [-6.22, 11.79, 22.3], [-6.56, 9.65, 20.94], [-9.21, 7.89, 31.27], [-8.83, 10.06, 30.0], [-9.21, 7.89, 28.75], [-9.6, 5.72, 27.44], [-9.22, 7.89, 26.15], [-8.84, 10.05, 24.85], [-9.22, 7.89, 23.53], [-8.83, 10.05, 22.27], [-9.31, 7.88, 20.98], [-2.17, 8.75, 31.27], [-3.32, 2.26, 30.0], [-2.17, 8.76, 28.75], [-2.56, 6.59, 27.44], [-2.18, 8.75, 26.15], [-3.32, 2.26, 24.86], [-2.16, 8.75, 23.53], [-3.32, 2.26, 22.27], [-2.09, 8.73, 20.96], [-4.77, 7.02, 31.27], [-4.39, 9.19, 30.0], [-4.77, 7.02, 28.75], [-5.16, 4.86, 27.44], [-4.78, 7.02, 26.15], [-4.4, 9.18, 24.86], [-4.78, 7.02, 23.52], [-4.38, 9.18, 22.3], [-4.8, 7.01, 20.92], [-2.93, 4.42, 31.27], [-2.55, 6.59, 30.0], [-2.94, 4.42, 28.75], [-3.32, 2.26, 27.44], [-2.94, 4.42, 26.15], [-2.56, 6.59, 24.85], [-2.95, 4.42, 23.53], [-2.56, 6.59, 22.27], [-2.97, 4.43, 20.96]], "relaxed_positions_A": [[-4.59, 6.49, 7.13], [-6.12, 4.33, 10.87], [-4.79, 6.67, 14.45], [-5.13, 4.67, 18.42], [-6.12, 10.83, 7.13], [-7.66, 8.66, 10.87], [-6.43, 11.0, 14.88], [-7.53, 7.69, 18.38], [-9.19, 6.49, 7.13], [0.0, 0.0, 10.87], [-9.44, 6.53, 14.52], [0.42, 8.32, 18.42], [0.0, 6.49, 7.13], [-1.53, 4.33, 10.87], [-0.27, 6.51, 14.46], [-0.91, 4.06, 18.42], [-3.06, 2.16, 7.13], [-3.06, 8.66, 10.87], [-3.29, 2.24, 14.59], [-3.95, 9.17, 18.41], [-1.09, 1.83, 31.31], [-0.71, 4.0, 30.04], [-1.09, 1.83, 28.79], [0.05, 8.33, 27.47], [-1.09, 1.83, 26.19], [-0.71, 4.0, 24.87], [-1.09, 1.83, 23.55], [-0.73, 4.0, 22.31], [-1.1, 1.84, 20.98], [-7.36, 5.3, 31.31], [-6.98, 7.46, 30.04], [-7.37, 5.3, 28.79], [-6.22, 11.79, 27.47], [-7.37, 5.3, 26.19], [-6.99, 7.46, 24.87], [-7.38, 5.3, 23.55], [-7.0, 7.47, 22.29], [-7.38, 5.31, 20.97], [-8.44, 12.22, 31.31], [-9.59, 5.73, 30.04], [-8.44, 12.23, 28.79], [-8.83, 10.06, 27.47], [-8.44, 12.22, 26.19], [-9.59, 5.73, 24.87], [-8.43, 12.22, 23.56], [-9.59, 5.73, 22.29], [-8.39, 12.22, 21.02], [-0.32, 6.16, 31.31], [0.06, 8.33, 30.04], [-0.32, 6.16, 28.79], [-0.71, 4.0, 27.47], [-0.33, 6.16, 26.19], [0.06, 8.33, 24.87], [-0.33, 6.16, 23.55], [0.08, 8.33, 22.3], [-0.33, 6.17, 20.98], [-5.53, 2.7, 31.31], [-5.15, 4.86, 30.04], [-5.53, 2.7, 28.79], [-4.39, 9.19, 27.47], [-5.53, 2.7, 26.19], [-5.15, 4.87, 24.87], [-5.53, 2.69, 23.55], [-5.16, 4.86, 22.29], [-5.54, 2.69, 21.01], [-6.6, 9.63, 31.31], [-6.22, 11.79, 30.04], [-6.6, 9.63, 28.79], [-6.99, 7.46, 27.47], [-6.61, 9.63, 26.19], [-6.22, 11.79, 24.87], [-6.6, 9.62, 23.54], [-6.21, 11.79, 22.29], [-6.56, 9.62, 20.96], [-9.2, 7.89, 31.31], [-8.82, 10.06, 30.04], [-9.2, 7.89, 28.79], [-9.59, 5.73, 27.47], [-9.21, 7.89, 26.19], [-8.82, 10.06, 24.87], [-9.22, 7.9, 23.55], [-8.82, 10.06, 22.29], [-9.28, 7.91, 21.01], [-2.16, 8.76, 31.31], [-3.31, 2.27, 30.04], [-2.16, 8.76, 28.79], [-2.55, 6.59, 27.47], [-2.17, 8.76, 26.19], [-3.31, 2.26, 24.87], [-2.15, 8.75, 23.55], [-3.31, 2.26, 22.29], [-2.09, 8.73, 20.99], [-4.76, 7.03, 31.31], [-4.38, 9.19, 30.04], [-4.76, 7.03, 28.79], [-5.15, 4.86, 27.47], [-4.77, 7.03, 26.19], [-4.39, 9.19, 24.87], [-4.78, 7.03, 23.54], [-4.37, 9.19, 22.29], [-4.81, 7.03, 20.94], [-2.92, 4.43, 31.31], [-2.54, 6.6, 30.04], [-2.93, 4.43, 28.79], [-3.31, 2.26, 27.47], [-2.93, 4.43, 26.19], [-2.55, 6.6, 24.87], [-2.95, 4.43, 23.55], [-2.55, 6.59, 22.28], [-2.97, 4.43, 20.99]], "largest_force_eV_per_A": 0.021}, "notes_on_the_results": {"warnings": ["In the joined cell, through much of the slab of K, some distances between neighbours have changed by about 0.3 Å beyond any strain, so it may no longer have the structure that is named."]}, "run_times": ["structure search with the learned potential PET-MAD and D3 (110 atoms): 99 s on 16 vCPUs (Intel Xeon).", "r²SCAN+rVV10 relaxation of a slab in our DFT code, 2 runs (90 to 110 atoms): 142 to 247 s each on 16 vCPUs (Intel Xeon).", "r²SCAN+rVV10 single point of a slab in our DFT code, 2 runs (90 to 110 atoms): 143 to 320 s each on 16 vCPUs (Intel Xeon).", "r²SCAN+rVV10 relaxation of a slab in our DFT code (20 atoms): 66 s on 16 vCPUs (Intel Xeon).", "r²SCAN+rVV10 single point of a slab in our DFT code (20 atoms): 86 s on 16 vCPUs (Intel Xeon)."]}